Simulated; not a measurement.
{"material": "amorphous Al₆₅Si₃₅ oxide", "family": "amorphous high-κ oxides", "design": {"base": "Al", "second": "Si", "second_percent": 35, "third": null, "third_percent": 0, "fourth": null, "fourth_percent": 0, "nitrogen": 0}, "nominal_atomic_percent": {"Al": 24.3, "O": 62.62, "Si": 13.08}, "method": "One cell of this glass, which learned potentials quenched from the melt and DFT then relaxed. One cell's values scatter about the glass's. Springs kept the hot anions from pairing. So fast a quench leaves more disorder than a real glass has, and the composition may really crystallise or unmix. VASP then calculated the cells in r²SCAN+rVV10 at one k-point, without spin. A cell counts as relaxed if no force is over 0.15 eV/Å. A learned potential proposes how the ions follow a strain or a field, and directions in which it slides are pinned. That can leave one cell's modulus a fifth too high. The moduli are Voigt's averages, an upper bound. Neighbours are counted within 1.32 times the cation's usual distance to its three nearest anions, and their means are over the cations. The mean bond length averages each kind of bond's median. The formation energy is from the elements' crystals and molecules, whose runs had their own cutoff and k-meshes, with no correction. The electrons' responses are plain r²SCAN's. The spectrum is of independent electrons on a finer mesh, with the empty bands raised by HSE06's shift. Tauc's line is fitted where α is 30,000 to 200,000 per cm, and no gap is given where it ends well below the cells' lowest transitions. The index is at 633 nm, from ε∞ in a finite field, with that spectrum's dispersion.", "check_against_measurements": {"summary": "Against measurements on dense films and bulk glasses of oxides and oxynitrides, this method's mean error, and its root-mean-square error in a change, were: density 1% low and 5% (45 cases); Young's modulus 18% low and 21% (29 cases); index 1% high and 3% (34 cases); dielectric constant κ 3% low and 37% (76 cases); Tauc gap 13% low and 23% (31 cases, and 1 with no value). Over amorphous materials of all sorts, they were 1% high and 2% for 50 bond lengths, and 1% high and 13% for 53 coordination numbers. No formation energy or thermal conductivity was compared.", "properties": {"density": {"bar": "met", "least_change_taken_as_resolved": "12%"}, "Young's modulus": {"bar": "missed, with an error in a change of 21% (23% among films), against a bar of 11% and 64% for predicting no change", "least_change_taken_as_resolved": "26%"}, "refractive index": {"bar": "missed, with an error in a change of 4.1% among films, against a bar of 3.5% and 19% for predicting no change", "least_change_taken_as_resolved": "7%"}, "dielectric constant κ": {"bar": "missed, with an error in a change of 37% (45% among films), against a bar of 15% and 90% for predicting no change", "least_change_taken_as_resolved": "57%"}, "Tauc gap": {"bar": "missed, with an error in a change of 23%, against a bar of 9% and 39% for predicting no change", "least_change_taken_as_resolved": "26%"}, "mean bond length": {"bar": "missed, with an error in a change of 2.7% among films, against a bar of 2% and 22% for predicting no change", "least_change_taken_as_resolved": "4%"}, "mean coordination number": {"bar": "missed, with an error in a change of 13% (15% among films), against a bar of 10% and 69% for predicting no change", "least_change_taken_as_resolved": "17%"}}}, "atoms_in_the_cell": {"Al": 24, "O": 62, "Si": 13}, "density_g_per_cm3": 2.881, "youngs_modulus_gpa": 112.033, "mean_coordination": 4.351, "mean_bond_length_angstrom": 1.753, "formation_energy_ev_per_atom": -3.095, "bulk_modulus_gpa": 92.3, "shear_modulus_gpa": 43.166, "failures": [], "structure_from_the_learned_potential": {"cubic_cell_side_angstrom": 10.49, "positions_angstrom": {"Al": [[7.274, 1.79, 6.321], [5.745, 5.718, 5.198], [2.223, 7.081, 8.996], [10.333, 2.131, 9.704], [3.776, 3.671, 4.366], [2.095, 1.669, 7.327], [5.581, 9.721, 8.45], [5.591, 4.196, 10.004], [4.083, 7.057, 2.571], [8.406, 4.197, 3.904], [0.165, 8.077, 6.693], [4.013, 1.858, 0.649], [0.145, 3.055, 2.456], [1.183, 5.511, 3.265], [8.064, 6.113, 6.485], [1.161, 4.4, 8.664], [0.941, 0.62, 1.196], [6.949, 2.07, 9.227], [1.801, 8.498, 4.352], [8.836, 8.682, 4.691], [2.513, 6.001, 5.937], [0.282, 9.129, 9.221], [10.041, 0.32, 5.984], [8.676, 0.079, 8.519]], "O": [[4.407, 1.057, 2.114], [8.519, 6.317, 9.45], [7.202, 8.723, 5.265], [4.844, 3.683, 3.026], [4.345, 10.393, 9.398], [7.356, 3.927, 9.621], [6.89, 0.334, 8.528], [1.897, 5.282, 7.394], [9.19, 7.341, 6.054], [8.662, 1.648, 9.463], [3.229, 3.45, 0.514], [3.15, 2.153, 4.728], [5.489, 2.384, 10.22], [8.905, 8.962, 9.555], [3.634, 2.452, 7.362], [4.923, 4.118, 5.753], [8.92, 0.32, 4.501], [8.914, 8.318, 3.027], [0.262, 2.233, 0.884], [6.103, 0.65, 5.783], [7.497, 5.344, 5.009], [5.413, 6.092, 3.429], [6.904, 0.998, 2.92], [2.18, 0.1, 8.058], [2.426, 4.931, 4.499], [8.773, 1.146, 6.957], [5.269, 9.648, 3.804], [1.137, 2.625, 8.48], [0.247, 0.264, 9.942], [10.046, 4.127, 9.492], [1.986, 5.501, 9.947], [1.023, 1.367, 5.835], [7.346, 7.576, 0.896], [10.096, 9.725, 7.556], [2.069, 8.761, 9.856], [0.048, 9.21, 5.198], [8.646, 4.793, 7.424], [0.565, 9.6, 1.988], [10.189, 4.503, 3.742], [1.618, 7.482, 5.855], [5.442, 5.158, 0.903], [6.149, 9.843, 1.165], [6.352, 6.558, 6.904], [2.552, 0.765, 0.309], [6.047, 8.328, 9.355], [2.938, 5.854, 1.963], [6.344, 2.698, 7.52], [1.174, 1.662, 3.044], [4.636, 7.793, 1.125], [0.611, 7.54, 8.361], [4.833, 4.554, 8.472], [10.019, 7.476, 0.781], [1.087, 4.445, 1.789], [7.776, 2.672, 4.86], [2.35, 10.145, 4.347], [9.028, 2.492, 2.816], [7.391, 4.493, 2.527], [4.225, 6.536, 5.902], [3.242, 7.762, 3.818], [5.153, 8.961, 6.769], [0.77, 7.263, 3.179], [3.797, 7.306, 8.301]], "Si": [[8.164, 1.506, 3.711], [2.435, 4.773, 0.897], [5.62, 0.114, 2.502], [5.919, 9.649, 5.289], [2.771, 10.225, 9.511], [1.962, 1.167, 4.387], [8.619, 4.772, 9.022], [10.282, 8.212, 2.227], [8.617, 7.589, 10.42], [4.864, 3.449, 7.305], [5.845, 4.793, 2.413], [5.971, 8.366, 0.499], [4.907, 7.315, 7.169]]}}, "structure_relaxed_by_dft": {"cubic_cell_side_angstrom": 10.494, "positions_angstrom": {"Al": [[7.28, 1.794, 6.324], [5.749, 5.719, 5.2], [2.215, 7.074, 8.988], [10.333, 2.141, 9.707], [3.784, 3.672, 4.367], [2.097, 1.675, 7.327], [5.588, 9.725, 8.456], [5.591, 4.2, 10.008], [4.081, 7.06, 2.581], [8.418, 4.199, 3.907], [0.162, 8.075, 6.695], [4.012, 1.856, 0.637], [0.144, 3.058, 2.455], [1.198, 5.512, 3.26], [8.066, 6.107, 6.487], [1.161, 4.401, 8.666], [0.936, 0.62, 1.187], [6.955, 2.073, 9.232], [1.795, 8.499, 4.36], [8.838, 8.678, 4.693], [2.517, 6.005, 5.938], [0.279, 9.129, 9.219], [10.043, 0.314, 5.985], [8.685, 0.084, 8.525]], "O": [[4.403, 1.055, 2.106], [8.522, 6.33, 9.435], [7.209, 8.736, 5.276], [4.847, 3.691, 3.022], [4.346, 10.394, 9.405], [7.355, 3.935, 9.622], [6.896, 0.336, 8.534], [1.901, 5.293, 7.403], [9.189, 7.339, 6.05], [8.665, 1.656, 9.467], [3.233, 3.451, 0.505], [3.161, 2.151, 4.727], [5.49, 2.388, 10.221], [8.906, 8.969, 9.56], [3.636, 2.461, 7.367], [4.932, 4.118, 5.753], [8.922, 0.319, 4.506], [8.912, 8.32, 3.025], [0.252, 2.232, 0.885], [6.1, 0.655, 5.798], [7.499, 5.342, 5.011], [5.416, 6.101, 3.432], [6.899, 1.01, 2.925], [2.189, 0.1, 8.048], [2.436, 4.929, 4.503], [8.779, 1.142, 6.957], [5.272, 9.652, 3.807], [1.132, 2.626, 8.481], [0.248, 0.266, 9.931], [10.051, 4.133, 9.5], [1.982, 5.503, 9.95], [1.026, 1.364, 5.84], [7.348, 7.569, 0.896], [10.095, 9.717, 7.552], [2.061, 8.761, 9.855], [0.045, 9.205, 5.197], [8.65, 4.783, 7.423], [0.56, 9.607, 1.985], [10.199, 4.511, 3.739], [1.617, 7.483, 5.864], [5.451, 5.17, 0.899], [6.163, 9.842, 1.174], [6.361, 6.562, 6.91], [2.549, 0.767, 0.306], [6.046, 8.328, 9.361], [2.931, 5.858, 1.973], [6.348, 2.697, 7.526], [1.173, 1.667, 3.049], [4.635, 7.797, 1.137], [0.602, 7.54, 8.362], [4.843, 4.567, 8.471], [10.023, 7.473, 0.781], [1.097, 4.436, 1.789], [7.775, 2.677, 4.866], [2.341, 10.144, 4.351], [9.032, 2.498, 2.827], [7.403, 4.499, 2.53], [4.231, 6.536, 5.91], [3.232, 7.755, 3.829], [5.161, 8.961, 6.777], [0.77, 7.267, 3.182], [3.795, 7.312, 8.311]], "Si": [[8.165, 1.508, 3.715], [2.439, 4.777, 0.895], [5.619, 0.117, 2.505], [5.918, 9.656, 5.299], [2.768, 10.225, 9.511], [1.965, 1.168, 4.39], [8.622, 4.777, 9.025], [10.285, 8.214, 2.225], [8.62, 7.592, 10.421], [4.871, 3.456, 7.305], [5.854, 4.802, 2.411], [5.973, 8.364, 0.505], [4.911, 7.312, 7.182]]}}, "run_times": ["melt and quench on the learned potential PET-MAD-S 1.6 (with VASP's single points, to correct its pressure), 6 runs (99 atoms): 2,760 to 6,524 s each on 4 vCPUs (AMD EPYC, Intel Xeon).", "r²SCAN+rVV10 relaxation in VASP, 6 runs (99 atoms): 201 to 383 s each on 16 vCPUs (AMD EPYC, Intel Xeon).", "r²SCAN response to a field in VASP, 4 runs (99 atoms): 445 to 1,262 s each on 16 vCPUs (AMD EPYC, Intel Xeon).", "r²SCAN+rVV10 force constants in VASP, 4 runs (99 atoms): 506 to 546 s each on 16 vCPUs (AMD EPYC).", "r²SCAN+rVV10 elastic constants in VASP, 6 runs (99 atoms): 587 to 885 s each on 16 vCPUs (AMD EPYC, Intel Xeon).", "HSE06 levels in VASP, 4 runs (99 atoms): 91 to 138 s each on 16 vCPUs (AMD EPYC, Intel Xeon).", "r²SCAN optical spectrum in VASP, 4 runs (99 atoms): 332 to 677 s each on 16 vCPUs (AMD EPYC)."]}